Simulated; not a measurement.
{"material": "amorphous In₇₁Sn₁₈Al₁₁ oxide", "nominal_atomic_percent": {"Al": 4.25, "In": 27.41, "O": 61.39, "Sn": 6.95}, "how_its_cells_were_made": "The learned potential PET-MAD-S 1.6 cooled 6 melts of about 101 atoms (starting temperature 3200 to 3600 K) at 72 to 220 K/ps, with its pressure corrected to DFT's, to 45% of their starting temperature, and then to 300 K in a few ps. VASP, in r²SCAN+rVV10 without spin, then relaxed each glass's atoms and volume at 0 K. Springs kept the hot anions from pairing. So fast a quench leaves more disorder than a real glass has, and the composition may really crystallise or unmix.", "cell": "Number 2 of 6. One cell's values scatter about the glass's.", "atoms_in_the_cell": {"Al": 5, "In": 27, "O": 62, "Sn": 7}, "structure": {"method": "A learned potential's quench, last relaxed in r²SCAN+rVV10 by our DFT code.", "cubic_cell_side_angstrom": 10.992, "positions_angstrom": {"Al": [[0.58, 5.78, 3.45], [0.41, 8.7, 9.76], [3.41, 2.21, 1.73], [4.41, 9.33, 3.18], [8.15, 4.72, 8.7]], "In": [[6.96, 9.74, 5.59], [8.95, 5.28, 2.12], [7.16, 8.37, 1.11], [8.13, 2.37, 10.86], [1.77, 0.31, 4.01], [6.37, 0.3, 2.04], [4.59, 8.59, 10.41], [1.47, 8.5, 1.78], [8.07, 10.07, 9.1], [5.01, 3.88, 7.24], [10.81, 1.83, 8.96], [0.44, 2.95, 1.74], [2.38, 6.35, 7.99], [3.63, 5.52, 1.77], [9.6, 8.6, 4.08], [2.38, 10.86, 10.32], [9.46, 7.31, 7.66], [3.31, 6.24, 5.0], [3.31, 9.3, 7.36], [0.17, 3.54, 5.36], [6.32, 3.52, 2.76], [2.5, 3.21, 10.14], [5.17, 1.27, 9.51], [7.61, 4.52, 5.74], [0.05, 9.97, 7.06], [8.11, 1.82, 7.29], [5.93, 7.46, 7.52]], "O": [[10.75, 4.15, 3.34], [1.95, 6.56, 2.59], [4.19, 10.39, 9.21], [0.16, 1.46, 4.68], [9.25, 0.61, 10.49], [0.99, 2.91, 7.11], [6.11, 6.16, 5.84], [2.7, 9.66, 3.18], [5.17, 9.11, 6.48], [1.9, 10.72, 6.25], [8.22, 10.02, 1.74], [0.61, 2.44, 10.75], [10.14, 6.78, 3.19], [10.61, 4.85, 0.9], [9.93, 1.42, 2.21], [6.44, 5.87, 8.73], [9.85, 9.05, 8.95], [5.76, 3.34, 5.16], [7.25, 1.57, 3.49], [4.39, 1.84, 7.48], [6.35, 1.35, 0.31], [8.93, 10.49, 4.82], [5.35, 9.41, 1.62], [2.53, 3.77, 1.36], [9.04, 2.84, 5.5], [0.5, 7.11, 8.64], [4.62, 6.59, 0.24], [7.57, 5.02, 3.77], [7.03, 3.61, 7.57], [6.72, 8.79, 10.15], [0.3, 7.6, 0.19], [7.08, 0.84, 8.8], [3.26, 1.6, 5.02], [1.52, 9.56, 8.64], [3.56, 1.51, 0.07], [10.91, 9.65, 2.7], [8.15, 3.42, 1.7], [4.59, 7.74, 3.82], [10.38, 8.33, 6.02], [5.13, 4.09, 1.13], [0.49, 10.15, 10.98], [3.45, 5.04, 6.77], [2.82, 9.04, 0.32], [5.42, 10.55, 4.0], [2.5, 7.65, 6.31], [7.36, 4.16, 10.24], [6.73, 0.76, 6.07], [4.8, 1.91, 2.78], [1.92, 1.45, 2.29], [9.17, 6.03, 9.52], [7.14, 6.53, 1.86], [7.72, 8.66, 7.38], [1.33, 5.33, 4.96], [4.66, 5.25, 3.57], [4.03, 7.6, 8.62], [1.96, 1.37, 8.85], [9.17, 3.09, 8.88], [4.47, 3.7, 9.39], [1.77, 5.07, 9.62], [8.91, 5.4, 7.07], [9.83, 0.56, 7.61], [7.5, 8.22, 4.15]], "Sn": [[6.27, 6.63, 3.85], [5.64, 5.04, 10.41], [9.18, 1.32, 4.11], [0.01, 5.84, 10.24], [5.3, 1.44, 4.84], [10.01, 10.74, 1.16], [2.49, 1.6, 6.91]]}}, "density": {"method": "The volume that VASP's r²SCAN+rVV10 gave after the learned potential's quench.", "known_error": "It was 4% from the measured density (root mean square) in 45 oxide glasses and dense films.", "g_per_cm3": 6.32}, "thermal_conductivity": {"method": "Calculated by the harmonic theory of Allen and Feldman, in r²SCAN+rVV10 without spin, by our plane-wave PAW DFT code. That relaxed the cell's atoms again at its volume, to 0.003 eV/Å, and found its force constants by perturbation theory, at 500 eV and Γ. They were interpolated to 4×4×4 wavevectors, with the long-ranged forces of the Born charges. A mode's diffusivity sums its couplings to the others by the heat flux, and we gave that sum's delta function a Gaussian's standard deviation of 1 meV, which is four spacings of the lower half of the modes. The modes have Bose–Einstein statistics, and the structure is frozen at every temperature. Anharmonicity, the long free paths of sound waves, any electrons' heat and a film's interfaces are left out.", "known_error": "It usually reads low, and it failed its check on films. For about 55 bulk oxide glasses at room temperature, it gave a median 0.8 of the measured value, and 0.65 to 1.1 for eight in ten. About a quarter of those were measured as diffusivities, which we multiplied by our own heat capacities. For 19 oxide and nitride films the median was 0.8 too, but that range was 0.5 to 1.6, and it predicted the changes between one laboratory's films no better than assuming none. In–Zn and In–Ga–Zn oxides read 0.45 to 0.75, and no oxide of Hf or Zr could be checked. Other temperatures are nearly unchecked, and the cold values can be much lower still, as Si₃N₄'s was at 100 K.", "at_300_k_w_per_m_k": 0.766, "along_x_y_and_z_at_300_k_w_per_m_k": [0.784, 0.771, 0.743], "by_temperature_w_per_m_k": {"100 K": 0.432, "150 K": 0.565, "200 K": 0.657, "250 K": 0.721, "300 K": 0.766, "400 K": 0.821, "500 K": 0.851, "600 K": 0.869}}, "dielectric_response": {"method": "Perturbation theory in r²SCAN+rVV10 by our DFT code, on a shifted 2×2×2 mesh, with the ions' part from the harmonic modes at Γ. One soft mode can dominate that part in a cell.", "known_error": "These weren't themselves checked against measurements. In 356 oxide cells both constants were a median 2% above those of a method in VASP, whose static constant erred by about 25% against measured oxides. That one was 1.6 to 1.8 times too high for five of nine films with much La or Zr, and only 0.4 to 0.6 of the four highest measured constants, those of Nb₂O₅, SrTa₂O₆, LaLuO₃ and a bismuth borate.", "electronic_dielectric_constant": 4.19, "static_dielectric_constant": 16.4, "mean_born_charges_e": {"Al": 2.84, "In": 3.27, "O": -2.09, "Sn": 3.84}}, "notes_on_the_results": {"remarks": ["2 of the 6 melts showed Bragg peaks at first, and ended amorphous only when cooled again, faster."]}, "run_times": ["r²SCAN+rVV10 relaxation, perturbation theory with a field and Allen–Feldman sums in our DFT code (101 atoms): 620 s on 16 vCPUs (AMD EPYC)."]}